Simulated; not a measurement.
{"formula": "KCu4As2", "space_group": "R-3m", "property": "orbital make-up of the electronic states", "method": {"name": "r²SCAN, with Löwdin's projections of the states", "program": "our DFT code", "known_error": "In our tests on 61 crystals, our DFT code and VASP agreed within 0.05 eV on a centre and 1 point on a share nine times in ten, but another choice of orbitals often changes a share by 10 to 60% of itself, and typically moves a centre by 0.1 eV, or by 0.3 for an early metal's d and 0.7 for a metal's p."}, "notes": ["Our DFT code projects the states on free atoms' orbitals, made orthogonal by Löwdin's method, and our own script averages over energy, so counts and shares are approximate.", "A shell's centre is the mean energy of the middle 80% of its filled states, over all its element's atoms, and its marks are the means around their 10% and 90% points. Its count includes its share of the bonds, so a formally empty shell has one too.", "Energies are from the Fermi level, and states are counted down to −12 eV, or −17 for K 3p, As 4s and As 4p. A shell may have gaps between its marks, so its centre is a mean and needn't be a level. Weight in a distant band can pull a mark far out, and the centre too.", "Densities of states are of both spins, and are converged to about 5%, except beside narrow peaks and in dips. Those at the Fermi level are averaged over about 0.1 eV, so beside a steep edge they take in its tail.", "The empty d shell of K isn't projected on, though those of Ca, Sr and Ba are. So the other atoms' figures take in part of that weight, and can read up to about a fifth higher than they would beside one of those three.", "The rest of the states lies in shells that aren't named, such as most elements' outer s, or in no orbital, as between the atoms. Most metals' empty p shells aren't projected on, so their neighbours' counts and shares take in part of that weight."], "structure": {"cell": {"a": 4.086, "c": 25.89}, "sites": [["K", "3a", 0, 0, 0], ["Cu", "6c", 0, 0, 0.1455], ["Cu", "6c", 0, 0, 0.4467], ["As", "6c", 0, 0, 0.2409]], "relaxed_in": "r²SCAN", "starting_structure": "a calculated one from the Materials Project"}, "values": {"filled_shells": {"K 3p": {"electrons_per_atom": 6.0, "centre_eV": -14.82, "lower_mark_eV": -14.9, "upper_mark_eV": -14.7}, "Cu 3d": {"electrons_per_atom": 9.8, "centre_eV": -3.01, "lower_mark_eV": -4.4, "upper_mark_eV": -1.8}, "As 4s": {"electrons_per_atom": 1.7, "centre_eV": -11.21, "lower_mark_eV": -12.3, "upper_mark_eV": -5.0}, "As 4p": {"electrons_per_atom": 4.3, "centre_eV": -3.36, "lower_mark_eV": -6.1, "upper_mark_eV": -0.6}}, "states_at_the_fermi_level_per_eV_per_atom": 0.28, "mean_states_per_eV_per_atom_in_ranges_from_the_fermi_level": {"−1.5 to 0 eV": 0.52, "−0.3 to 0 eV": 0.33, "0 to 0.3 eV": 0.21, "0 to 1.5 eV": 0.15}, "shares_at_the_fermi_level_percent": {"As 4p": 54, "Cu 3d": 35, "As 4s": 2, "the rest": 9}, "states_at_the_fermi_level_per_eV_per_atom_of_its_element": {"Cu 3d": 0.17, "As 4s": 0.018, "As 4p": 0.53}}, "ground_state": {"method": "r²SCAN", "program": "our DFT code", "energy_above_hull_meV_per_atom": 0, "magnetic_order": "none"}, "notes_on_the_results": {"notes": ["Within 1.5 eV of the Fermi level the density of states, per eV and atom and averaged over about 0.1 eV, is highest (0.76) at −0.90 eV. Within 1.5 eV of the Fermi level it is lowest (0.12) at +0.60 eV."]}, "run_times": {"this_property": ["Our DFT code, r²SCAN single point with density of states (7 atoms, 10×10×10 k-mesh, 19×19×19 k-mesh for the density of states): 19 s on 16 vCPUs (AMD EPYC)."]}}